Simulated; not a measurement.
{"formula": "Sc2PdSe", "space_group": "Cmcm", "property": "optical response and colour of a metal", "method": {"name": "r²SCAN", "program": "dft", "known_error": "In our tests on 21 metals, its reflectance near 633 nm missed the measured one by 4 percentage points in the median, but by 19 to 28 in copper, TiN and AuAl₂, and in an earlier test by 38 in VN."}, "notes": ["The spectrum is that of independent particles, without local fields or spin–orbit coupling. The free electrons' damping isn't calculated, but taken as 0.1 eV. The transitions between bands are smeared by 0.1 eV, and their lifetimes, which would smooth peaks and dips, are left out.", "A reflectance is a flat surface's at normal incidence, and the colour is that of its mirror reflection in daylight. They and ε are means over polarisations. The film is free-standing and has that mean ε, and the sunlight is AM1.5G. The sphere is far smaller than the wavelength, and a value for a range is a mean over photon energy. The dip is the lowest clear local minimum from 390 to 750 nm, and its place is only rough.", "The lowest plasmon is taken as the first energy at which ε₁ rises through zero with an ε₂ under 2, or under 5 if that zero is sharp. The strongest peak of energy loss can lie far higher. Over 8 eV ε₁ often grazes zero, so the plasmon can be many eV wide, and another zero could have counted. Its energy hasn't been tested against measurement."], "values": {"unscreened_plasma_energy_of_free_electrons_eV": 3.5, "least_unscreened_plasma_energy_over_polarisations_eV": 1.9, "polarisation_of_plasmon_and_onset": "along a", "lowest_plasmon_eV": 10.62, "interband_onset_eV": null, "reflectance_percent": {"450 nm": 34, "550 nm": 33, "633 nm": 42, "650 nm": 43}, "permittivity_at_633_nm": {"ε1": 0.24, "ε2": 10}, "dip_in_reflectance": {"wavelength_nm": 550, "reflectance_percent": 33}, "interband_ε2": {"0.5 eV": 48, "0.75 eV": 20, "1 eV": 14, "1.25 eV": 12, "1.5 eV": 11, "2 eV": 9.2, "3 eV": 10, "5 eV": 7.9}, "colour_CIELAB": {"L*": 66, "a*": 5, "b*": 0, "C*": 5}, "sunlight_absorbed_by_an_opaque_piece_percent": 52, "daylight_through_a_10_nm_film_percent": 45, "width_of_hyperbolic_range_eV": 0.0, "absorption_of_a_small_sphere_in_water_um2_per_um3": {"400 to 700 nm": 18, "700 to 1350 nm": 10}, "mean_interband_ε2_from_800_to_2500_nm": 18}, "structure": {"cell": {"a": 3.675, "b": 21.646, "c": 3.959}, "sites": [["Sc", "4c", 0, 0.0653, 0.25], ["Sc", "4c", 0, 0.3226, 0.25], ["Pd", "4c", 0, 0.4531, 0.25], ["Se", "4c", 0, 0.193, 0.25]], "relaxed_in": "r²SCAN", "starting_structure": "a guess, made by putting other elements into a known structure and scaling its cell"}, "ground_state": {"method": "r²SCAN", "program": "dft", "energy_above_hull_meV_per_atom": 46, "magnetic_order": "none"}, "notes_on_the_results": {"notes": ["The free electrons' plasma energy is 3.50 eV (4.2 along a, 1.9 along b and 4.0 along c). The plasmon is given for light polarised along a, where the crystal conducts best. That polarisation's ε₁ first rises through zero at 2.05 eV, but with an ε₂ of 7.6 that is too damped to count as a plasmon. The lowest zero that is sharp, or has little loss, is the plasmon at 10.62 eV.", "Up to 8 eV, the mean ε₂ of the transitions between bands has a local peak of 10 at 3.2 eV. For light polarised along a, the ε₂ of the transitions between bands is already over 1 at 0.3 eV, the lowest energy that is looked at, so no onset is given. A clear window, in which it stays under 1 just above the plasmon, is looked for only where the plasmon lies under 5 eV.", "At 633 nm, by axis, ε is −0.69 + 8.6i along a, 1.2 + 11i along b and 0.22 + 10i along c.", "Between 0.5 and 5 eV, a small sphere of it in water absorbs with its most prominent peak at 2.05 eV, where its cross-section for each volume is 20 μm² per μm³ and ε is 0.01 + 7.6i for the polarisation that absorbs most. By 5 eV that cross-section has risen further, to 51. The sphere's plasmon needs ε₁ near −3.5 and a small ε₂.", "From 5.80 eV to 6.84 eV, ε₁ is negative for one polarisation and positive for another, and that is the widest of several such stretches. But to count as hyperbolic it has to be larger in size than ε₂ in both, and no such range is 0.05 eV wide. Within that stretch it comes nearest at 6.60 eV, where ε is −1.3 + 6.0i along a, 1.2 + 6.1i along b and −1.1 + 7.3i along c."]}, "run_times": {"this_property": ["r²SCAN single point with independent-particle optics (8 atoms, 495 k-points, 134 bands, k·p interpolation between the k-points): 3.1 min on 4 vCPUs (Intel Xeon)."]}}